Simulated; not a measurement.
{"formula": "CrPt3", "space_group": "Pm-3m", "property": "relaxed structure and ground state", "method": {"name": "vdW-DF-cx", "program": "VASP 6.6.1", "in_general": "The crystal is relaxed with density functional theory in VASP, a plane-wave PAW code, using vdW-DF-cx, a nonlocal van der Waals functional, with spin. DFT starts from a learned potential's guess (PET-MAD or PET-OMat) where that lies near the starting structure, and from the starting structure too where the guess goes far. A few collinear magnetic orders are tried wherever a moment survives, and the relaxation keeps the starting symmetry unless such an order lowers it. All this is at 0 K, for perfectly ordered crystals, without zero-point energy, spin–orbit coupling or a Hubbard U. VASP gives the energies, forces and stresses, and our own optimiser moves the atoms and the cell, with the stress corrected for the finite cutoff.", "caveats": ["This functional's exchange is a GGA's, which makes a magnetic insulator's gap far too narrow, or closes it. In our test rev-vdW-DF2 gave NiCl₂ 1.0 eV, where HSE06 gave 4.2."]}, "notes": ["This functional's exchange is a GGA's, which makes a magnetic insulator's gap far too narrow, or closes it. In our test rev-vdW-DF2 gave NiCl₂ 1.0 eV, where HSE06 gave 4.2."], "structure": {"cell": {"a": 3.873}, "sites": [["Cr", "1a", 0, 0, 0], ["Pt", "3c", 0, 0.5, 0.5]], "relaxed_in": "vdW-DF-cx", "starting_structure": "a measured one from the Crystallography Open Database", "before_relaxation": {"space_group": "Pm-3m", "cell": {"a": 3.873}, "sites": [["Cr", "1a", 0, 0, 0], ["Pt", "3c", 0, 0.5, 0.5]]}}, "values": {"volume_Å3_per_atom": 14.52, "density_g_per_cm3": 18.22, "formation_energy_eV_per_atom": -0.24, "band_gap_eV": 0.0, "magnetic_order": "ferromagnetic", "net_spin_moment_μB_per_formula_unit": 2.69, "largest_atomic_spin_moment_μB": 2.68}, "measured": ["Measured at an unlisted temperature: a = 3.873 Å (Bronger and Klemm, Zeitschrift für anorganische und allgemeine Chemie 319, 58, 1962; COD 1524103). The relaxed volume is the same."], "notes_on_the_results": {"notes": ["Relaxed CrPt₃: space group Pm-3m, 4 atoms in the primitive cell, 14.52 Å³ per atom, 18.22 g/cm³", "Neighbours: Cr has 12 Pt at 2.74 Å [cuboctahedron]. Pt has 4 Cr at 2.74 Å and 8 Pt at 2.74 Å [cuboctahedron]. The shortest Cr–Cr distance is 3.87 Å.", "Formation energy: −0.240 eV per atom, from antiferromagnetic bcc Cr (space group Im-3m) and fcc Pt (space group Fm-3m).", "Magnetism: ferromagnetic, with a net moment of 2.69 μB per formula unit (μ₀M = 0.539 T). The moments within atomic spheres, whose radii are about 0.4 of each atom's shortest bond and so grow with it, are Cr 2.68, Pt −0.04 μB.", "This is the lowest state found from six collinear starts. On the structure relaxed from parallel spins, rougher runs with fewer k-points give the states these energies in meV per Cr, by the share of Cr–Cr pairs that are opposed: parallel, 0; 1/6 at 3.87 Å, +41; all at 3.87 Å, +78; 1/3 at 3.87 Å, +151. With each relaxed and with the full k-points, the best other state of short period lies 54 meV per Cr higher. An order that turns over less often, as with two layers up and two down, or unevenly, as with one spin in four, lies closer to parallel spins, at +30 meV per Cr with the full k-points, but isn't counted as the best other state. The list leaves out further states, from +174 up.", "Band gap (vdW-DF-cx): none, so it is a metal. The density of states at the Fermi level, averaged over about 0.1 eV, is 1.27 per eV per atom. Its spin polarisation is 56%, in favour of the majority spin."]}, "run_times": {"this_calculation": ["VASP, vdW-DF-cx single point, 9 runs: from 17 s (4 atoms, 500 k-points, light settings) to 1.8 min (8 atoms, 432 k-points, spin-polarised) on 16 vCPUs, summing to 8.3 min.", "VASP, vdW-DF-cx single point, 2 runs (16 atoms, spin-polarised): 3.1 min (128 k-points, light settings) and 5.0 min (200 k-points) on 32 vCPUs.", "The learned potential PET-OMat, finite-difference Hessian to precondition DFT's relaxation, 4 runs: from 7 s (4 atoms) to 8 s (8 atoms) on 4 vCPUs (Intel Xeon), summing to 30 s.", "VASP, vdW-DF-cx relaxation, 3 runs (spin-polarised, 3 steps): from 1.7 min (4 atoms, 500 k-points) to 6.0 min (4 atoms, 2,048 k-points) on 16 vCPUs, summing to 12 min.", "VASP, vdW-DF-cx relaxation (16 atoms, 98 k-points, spin-polarised, 4 steps): 9.8 min on 32 vCPUs (Intel Xeon).", "VASP, vdW-DF-cx single point with band energies (4 atoms, 2,048 k-points, bands at 85 k-points, spin-polarised): 1.8 min on 16 vCPUs (AMD EPYC).", "Together these used 15 vCPU-hours."]}}